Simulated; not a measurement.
{"formula": "Zr3N4", "space_group": "I-43d", "property": "the gap and the moments in a hybrid functional", "method": {"name": "a hybrid functional, starting from the crystal as relaxed in r²SCAN", "program": "dft", "settings": {"hybrid": "r2SCAN0"}, "run_in": "r²SCAN0", "as_run": ["The DFT code calculated the crystal as relaxed in r²SCAN, with no atom moved, in r²SCAN0, which has 25% exact exchange at every range, with the rest of exchange and correlation from r²SCAN."], "in_general": "Bands and any moments are made self-consistent in the hybrid from the ground state's magnetic order, with atoms held and without spin–orbit coupling. The less a crystal screens, the more exact exchange it needs. In our tests against 125 nonmagnetic solids' measured gaps, HSE06 was mostly nearer where PBE0 gave under 5 eV, which averaged 0.5 too wide. PBE0 was nearer above. Beyond 6.5 eV both fell short. The DFT code gives the levels and the moments, and our own scripts find the band edges among them."}, "notes": ["The DFT code calculated the crystal as relaxed in r²SCAN, with no atom moved, in r²SCAN0, which has 25% exact exchange at every range, with the rest of exchange and correlation from r²SCAN."], "values": {"band_gap_by_r²SCAN0_in_eV": 2.51}, "structure": {"cell": {"a": 6.776}, "sites": [["Zr", "12a", 0.375, 0, 0.25], ["N", "16c", 0.0647, 0.0647, 0.0647]], "relaxed_in": "r²SCAN", "starting_structure": "a measured one from the Crystallography Open Database"}, "notes_on_the_results": {"notes": ["Band gap (r²SCAN0): 2.51 eV, direct, at Γ. r²SCAN's own gap is 1.01 eV, and direct."]}, "run_times": {"this_calculation": ["r²SCAN0 single point with band energies (14 atoms, 5×5×5 k-mesh, bands at 1 k-point): 42 s on 16 vCPUs (Intel Xeon)."]}}